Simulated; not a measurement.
{"formula": "La3TaO7", "space_group": "P-1", "property": "effective masses", "method": {"name": "r²SCAN without spin–orbit coupling or phonons, as the bare bands' conductivity masses, averaged over each edge's carriers at 300 K", "program": "The DFT code and BoltzTraP2 26.3.1", "known_error": "We have no test on bands as narrow as its holes', whose masses depend strongly on the functional, and whose real carriers often hop as small polarons, while in our tests the electrons' masses of 12 semiconductors were 8% off HSE06's."}, "notes": ["A carrier's mass is the harmonic mean over directions.", "The distance to the next band is the least at one k-point, among the states within 0.1 eV of the edge.", "Spin–orbit coupling on its heavy atoms can change the masses markedly.", "Coordinates of k are in the reciprocal axes of the conventional cell.", "The remaining notes are on the crystal's structure and ground state.", "In a wide-gap oxide of Ti, V, Nb, Ta, Mo or W, the gap in r²SCAN is typically 0 to 15% below the measured edge of absorption, by our tests."], "caution": "Some of these results are doubtful; see the notes after them.", "values": {"electron_mass_mₑ": 1.7, "electron_masses_by_direction_mₑ": {"along c": 0.8, "normal to the ac plane": 2.4, "along a": 20}, "electron_density_of_states_mass_mₑ": 2.7, "effective_density_of_conduction_states_at_300_K_per_cm3": 1.1e+20, "conduction_bottom_at": "zone-boundary point k = (0.5, 0, 0)", "distance_to_the_next_conduction_band_eV": 0.17, "hole_mass_mₑ": 6.9, "hole_masses_by_direction_mₑ": {"at 4° from c": 4.7, "at 3° from the normal to the ac plane": 6.6, "at 3° from a": 14}, "hole_density_of_states_mass_mₑ": 9.5, "effective_density_of_valence_states_at_300_K_per_cm3": 7.4e+20, "valence_top_at": "near k = (0.27, 0.02, 0.03)", "distance_to_the_next_valence_band_eV": 0.0}, "structure": {"cell": {"a": 6.676, "b": 6.736, "c": 7.867, "alpha": 73.07, "beta": 89.94, "gamma": 83.23}, "sites": [["La", "2i", 0.2541, 0.4673, 0.3861], ["La", "2i", 0.2564, 0.4738, 0.8802], ["La", "2i", 0.4563, 0.9923, 0.2507], ["Ta", "1a", 0, 0, 0], ["Ta", "1b", 0, 0, 0.5], ["O", "2i", 0.0602, 0.9839, 0.2545], ["O", "2i", 0.0785, 0.6875, 0.0667], ["O", "2i", 0.079, 0.6864, 0.5893], ["O", "2i", 0.2804, 0.0662, 0.9556], ["O", "2i", 0.2797, 0.068, 0.5109], ["O", "2i", 0.4377, 0.3534, 0.1622], ["O", "2i", 0.4496, 0.3666, 0.6586]], "relaxed_in": "r²SCAN", "starting_structure": "a guess, made by putting other elements into another crystal's structure, and relaxing or resizing it with learned potentials"}, "ground_state": {"method": "r²SCAN", "program": "dft", "energy_above_hull_meV_per_atom": 9, "magnetic_order": "none"}, "notes_on_the_results": {"notes": ["A check of the slopes at some points suggests that the interpolation makes the holes about 11% too heavy.", "The remaining notes are on the crystal's structure and ground state.", "The crystal lies 9 meV per atom above another structure of this formula, one from the Materials Project in space group Cmcm."]}, "run_times": {"this_property": ["r²SCAN single point with band energies, 5 runs (22 atoms, 36 k-points): from 18 s (bands at 86 k-points) to 32 s (bands at 320 k-points) on 16 vCPUs (AMD EPYC), summing to 2.2 min.", "r²SCAN single point with band energies (22 atoms, 36 k-points, bands at 1 k-point): 15 s on 4 vCPUs (AMD EPYC).", "BoltzTraP2, band interpolation and Boltzmann transport (22 atoms, 10 bands, 603 irreducible k-points): 10 s on 4 vCPUs (AMD EPYC).", "Together these used 36 vCPU-minutes."]}}